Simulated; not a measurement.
{"formula": "CoSi2", "space_group": "Fm-3m", "property": "the elastic constants, and the bulk, shear and Young's moduli, in a hybrid", "method": {"name": "small strains in a hybrid, starting from the crystal as relaxed in PBE0", "program": "dft", "run_in": "PBE0", "as_run": ["The DFT code strained the relaxed crystal in PBE0. Its stresses are corrected for a coarse k-mesh by runs of r²SCAN. r²SCAN has next to no gap there, so that correction is rough. With unscreened exchange a metal's shear constants may be further off."], "in_general": "The crystal is strained slightly along each independent direction, in the hybrid that relaxed it and its own magnetic order. Each cell's atoms are relaxed on a coarse k-mesh, and r²SCAN's change of stress on a fine one corrects for that, except in a magnetic or correlated insulator, or where a strain nearly closes r²SCAN's gap. The moduli are Hill's means at 0 K. The DFT code relaxes the crystal and each strained cell's atoms, and gives the stresses. Our own scripts combine them and fit the constants."}, "caution": "Some of these results are doubtful; see the notes after them.", "structure": {"cell": {"a": 5.293}, "sites": [["Co", "4a", 0, 0, 0], ["Si", "8c", 0.25, 0.25, 0.25]], "relaxed_in": "PBE0", "starting_structure": "a measured one from the Crystallography Open Database"}, "values": {"bulk_modulus_in_GPa": 207, "shear_modulus_in_GPa": 69, "Young's_modulus_in_GPa": 187}, "notes_on_the_results": {"notes": ["The DFT code strained the relaxed crystal in PBE0. Its stresses are corrected for a coarse k-mesh by runs of r²SCAN. r²SCAN has next to no gap there, so that correction is rough. With unscreened exchange a metal's shear constants may be further off.", "Elastic constants in GPa (atoms relaxed under strains of about 2%): C₁₁ = 274, C₁₂ = 173, C₄₄ = 85.5.", "A polycrystal, by Hill's mean: bulk modulus 207 GPa, shear modulus 69.1 GPa, Young's modulus 187 GPa, Poisson's ratio 0.35.", "With 1,000 k-points on the coarse mesh in place of 729, the bulk and shear moduli are 207 and 76.7 GPa, and single strains' stiffnesses move by up to 15%.", "Held at the hybrid's lattice and not its own, and with its atoms relaxed, r²SCAN gives a bulk modulus of 209 GPa and a shear modulus of 81.9 GPa."], "on_the_method": {"caveats": ["With 1,000 k-points on the coarse mesh in place of 729, the bulk and shear moduli are 207 and 76.7 GPa, and single strains' stiffnesses move by up to 15%."]}}, "run_times": {"this_calculation": ["r²SCAN relaxation in a fixed cell for the elastic constants (3 atoms, 20×20×20 k-mesh, 1 step): 9 s on 4 vCPUs (Intel Xeon).", "r²SCAN relaxation in a fixed cell for the elastic constants, 2 runs (3 atoms, 20×20×20 k-mesh, 4 steps): 16 to 46 s each on 16 vCPUs.", "PBE0 relaxation in a fixed cell for the elastic constants, 2 runs (3 atoms, 9×9×9 k-mesh, 4 steps): 45 to 82 s each on 16 vCPUs (AMD EPYC).", "r²SCAN single point for the elastic constants, 6 runs (3 atoms): from 3 s (9×9×9 k-mesh) to 18 s (20×20×20 k-mesh) on 4 vCPUs, summing to 48 s.", "PBE0 single point for the elastic constants, 2 runs (3 atoms, 10×10×10 k-mesh): 27 to 28 s each on 16 vCPUs (AMD EPYC).", "Together these used 69 vCPU-minutes."]}}